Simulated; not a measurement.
{"film": "amorphous In–Ga–Zn oxide (In:Ga:Zn = 1:1:4)", "defect": "two H in an oxygen vacancy", "method": "Plane-wave PAW DFT in VASP 6.6.1, with the potentials In_d, Ga_d_GW, Zn, O and H, at 450 eV, in a periodic amorphous cell of about 72 metal atoms, made self-consistent at the one k-point (¼, ¼, ¼). Each run begins with a rough one in PBEsol, which in a charged cell gives a BRMIX warning, as it starts from neutral atoms. Every run is a single point at a structure that r²SCAN relaxed in our DFT code, in a cell that a learned potential had quenched. A defect's structure is a minimum from a search about one site. It needn't be the lowest there, nor its charge the stable one. The cell has one defect for about 100 O, and a uniform background cancels any charge. Its O are matched to the perfect film's by the least movement, which also names any vacant site, and a distance from the defect is from the nearest of that site and its H. r²SCAN and LAK are meta-GGAs, and HSE06 is a screened hybrid. A shift is a core electron's binding energy, as XPS sees it, less its element's mean in the perfect cell. An initial-state shift has no hole, and is that of the depth of r²SCAN's 1s level, for the metals too. A shift with the hole comes from the cost in total energy of taking an electron from one atom's O 1s, In 3d, Ga 2p or Zn 2p shell and out of the cell, while the valence electrons relax, without spin, and the atoms and the other core electrons are held. That cost less the 1s level's depth is set against its mean over eight O, or two atoms of that metal, drawn at random from the perfect cell, and the difference is added to the initial-state shift. A defect's cell is aligned with the perfect one on the levels of the half of the atoms that lie furthest from the defect. The atoms described are any hydroxyl's O, the nearest metal to any H on metal and, where electrons are trapped, the nearby metal or pair of metals whose spheres gain most s electrons in r²SCAN. Beside an H, those must also match the metals that hold the electrons in our DFT code. If that leaves no O or no metal, the most changed one is added, which is that within 4 Å whose 1s level the defect moves most, up or down. In, Ga and Zn count as bonded to O within 2.65, 2.35 and 2.5 Å, and to H within 2.45, 2.2 and 2.25, and H to O within 1.3.", "film's_making": "The film is modelled by 6 cubic, periodic and stoichiometric cells of 156 atoms, with no surface and no hydrogen of their own. A learned potential cooled each from a melt, at 10 K/ps from 1,900 to 700 K, at no pressure. 2 more of this film's cells were dropped for beginning to crystallise. r²SCAN relaxed the cells to zero pressure, though a cube keeps a shear stress of about 1 GPa, and aged them: it put a vacancy (neutral, and +2) or a proton at each O, or a hydride beside each metal atom, relaxed, undid that and relaxed again, and kept any form that was over 0.04 eV lower with no O–O or metal–metal bond. A wider search can still find lower ones. A sputtered or ALD film isn't made so, and its structure may differ.", "known_errors": "An initial-state shift can have the wrong sign beside a defect: in our first 450 or so defects, r²SCAN's hole added 0.4 to 1.0 eV at a hydroxyl, and took 0.3 to 1.0 eV from a metal with trapped electrons, 0.2 ± 0.1 from a hydride's metal and 0.1 ± 0.2 from an O beside a vacancy. Beside a charged defect that was alone, with no free carriers, the shifts would be roughly 0.2 eV higher for each positive charge and lower for each negative one, which can be 100% of them, and that isn't added. The few drawn atoms leave the zero of the shifts with a hole unsure by about 0.04 eV, or 8% of a shift of 0.5 eV. In five defects' cells, a cutoff of 600 eV or four k-points moved r²SCAN's shifts by at most 0.01 eV, or 2% of their mean size. Between gases, such shifts were within about 5% of those of PySCF with all electrons, though each metal had only two or three gases. No larger cell was tried, and no second code has repeated a film.", "lab_check": "Against hydroxyls' measured O 1s shifts in eight crystalline hydroxides and oxyhydroxides, r²SCAN's were 14% (0.16 eV) off on average, mostly too small, which passes our bar of 25%. LAK's and HSE06's were 12% off. In amorphous InGaZnO₄, ZnGa₂O₄ and ZnAl₂O₄, seven separations of O 1s from a metal's line, less the same in that metal's own oxide, were 92% (0.23 eV) off in r²SCAN, which misses that bar, though the sources themselves scatter by 0.1 to 0.3 eV. The shifts of metal–metal bonds in GaSe and InSe had the right sign and were 33% too small, but are too few for a test. No shift at a vacancy or a hydride was checked.", "series": "XPS shifts: pairs of H in oxygen vacancies in amorphous In–Ga–Zn oxide (In:Ga:Zn = 1:1:4)", "cell": {"name": "cell 4, site 130", "atoms_with_no_defect": "In12 Ga12 Zn48 O84", "side_Å": 12.52, "film's_density_g/cm³": 5.7}, "charge": "0", "hydrogen_is": "two H on metals", "metals_about_the_vacant_site_in_the_perfect_film": "InZn3", "atoms_within_4_Å_of_the_defect_or_described_below,_by_their_numbers_in_this_cell,_xyz_in_Å": "the vacant site: 1.40 -0.62 0.60; H 155: 0.00 0.00 0.00; H 156: 2.25 -0.14 0.77; Zn 37: 2.44 0.02 -0.84; Zn 70: -0.69 -1.44 0.34; Zn 42: 1.56 1.21 1.56; Zn 31: -1.15 1.00 1.21; Zn 53: 3.76 -0.50 2.63; In 2: 1.88 -2.74 1.94; O 116: 3.80 -2.09 1.39; O 107: 3.06 1.34 2.73; O 134: 1.29 1.41 -1.76; O 117: -2.33 -0.54 1.10; O 121: -1.49 2.23 -0.15; O 120: -0.16 -2.25 2.06; Ga 13: 0.17 2.58 -0.84; O 84: 2.56 -1.74 -1.73; O 86: 0.00 0.80 2.72; O 85: -0.42 -2.50 -1.30; O 127: 4.23 0.75 -1.38; O 145: 2.22 -1.35 3.60; O 137: 1.26 2.88 0.64; Ga 23: 1.34 -3.08 -1.42; O 126: 1.65 -3.92 0.22; In 10: 0.09 -1.03 3.84; Zn 46: -3.44 -0.76 -0.42; Zn 56: 0.71 0.85 -3.51; Zn 57: 4.38 2.68 2.32; Zn 29: 4.44 -2.06 -1.81; Zn 58: 2.07 1.13 4.43; O 111: -3.06 -0.92 -2.30", "about_this_form": ["The perfect film here is a lower form of the cell, to which the search for this defect led, though the drawn atoms are the first form's."], "atoms": [{"line": "O 1s of atom 120", "is": "the most changed O within 4 Å", "neighbours_(and_how_many_O_each_metal_has)": "Zn at 1.98 Å (3 O), Zn at 1.98 Å (4 O), In at 2.09 Å (5 O), In at 2.18 Å (6 O)", "from_the_defect_Å": 2.69, "in_the_perfect_film": "Zn at 1.93 Å (4 O), Zn at 2.02 Å (4 O), In at 2.11 Å (6 O), In at 2.14 Å (6 O)", "moved_from_there_Å": 0.12, "initial-state_shift_in_r²SCAN_eV": 0.46, "of_which_the_change_from_the_perfect_film_eV": 0.5, "shift_with_the_hole_eV": {"r²SCAN": 0.45, "LAK": 0.45, "HSE06": 0.47}}, {"line": "Zn 2p of atom 70", "is": "the nearest metal to an H on metal", "neighbours": "O at 1.97, 1.98 and 2.02 Å; H at 1.63 Å; nearest metal Zn at 2.63 Å", "from_the_defect_Å": 1.63, "in_the_perfect_film": "O at 1.95, 1.99, 2.01 and 2.02 Å; nearest metal Zn at 2.93 Å", "moved_from_there_Å": 0.29, "initial-state_shift_in_r²SCAN_eV": 0.66, "of_which_the_change_from_the_perfect_film_eV": 0.44, "shift_with_the_hole_eV": {"r²SCAN": 0.32, "LAK": 0.31, "HSE06": 0.3}}, {"line": "Zn 2p of atom 37", "is": "the nearest metal to an H on metal", "neighbours": "O at 1.97, 2.01 and 2.02 Å; H at 1.62 Å; nearest metal Zn at 2.82 Å", "from_the_defect_Å": 1.62, "in_the_perfect_film": "O at 1.93, 1.98, 1.99 and 2.05 Å; nearest metal Zn at 2.94 Å", "moved_from_there_Å": 0.19, "initial-state_shift_in_r²SCAN_eV": 0.67, "of_which_the_change_from_the_perfect_film_eV": 0.59, "shift_with_the_hole_eV": {"r²SCAN": 0.4, "LAK": 0.38, "HSE06": 0.39}}], "other_atoms_within_4_Å": {"columns": "the atom (and its neighbours), its distance from the defect in Å, its initial-state shift in r²SCAN, and the change in that from the perfect film, in eV", "rows": ["Zn 42 (3 O and 1 H, was 4 O) 1.71 0.41 0.57", "Zn 31 (3 O and 1 H, was 4 O) 1.95 0.33 -0.24", "Zn 53 (4 O) 2.42 -0.14 0.11", "In 2 (5 O, was 6 O) 2.55 -0.04 0.41", "O 116 (InGaZn) 2.56 0.17 0.20", "O 107 (Zn4) 2.58 -0.22 -0.01", "O 134 (InGaZn2) 2.60 0.29 0.06", "O 117 (Zn4) 2.63 -0.01 -0.13", "O 121 (GaZn2) 2.69 -0.26 -0.06", "Ga 13 (4 O) 2.72 -0.21 0.04", "O 84 (GaZn2) 2.83 0.49 0.17", "O 86 (InZn3) 2.83 -0.12 0.17", "O 85 (InGaZn) 2.85 0.51 0.12", "O 127 (In2Zn) 3.05 -0.04 -0.08", "O 145 (In3Zn, was In3Zn2) 3.08 -0.17 0.16", "O 137 (Ga2Zn) 3.18 0.16 0.00", "Ga 23 (4 O) 3.18 0.45 0.11", "O 126 (InGaZn2) 3.34 0.88 0.18", "In 10 (6 O) 3.53 -0.42 0.15", "Zn 46 (4 O) 3.54 0.09 -0.04", "Zn 56 (4 O) 3.68 0.12 0.06", "Zn 57 (4 O) 3.86 -0.28 0.04", "Zn 29 (3 O) 3.88 0.94 0.06", "Zn 58 (4 O, was 5 O) 3.89 -0.52 0.02", "O 111 (In2GaZn) 3.93 0.02 -0.03"]}, "initial-state_shifts_in_r²SCAN_of_the_cell's_83_O": {"mean_change_from_the_perfect_film_of_the_14_within_4_Å_eV": 0.09, "greatest_eV": {"here": 1.49, "at_the_same_sites_in_the_perfect_film": 1.43}, "number_over_+0.8_eV": {"here": 3, "at_the_same_sites_in_the_perfect_film": 2}}, "mean_seconds_for_one_hole_on_16_vCPUs,_with_the_last_two_starting_from_r²SCAN's_orbitals": {"the start in PBEsol": 223, "r²SCAN": 403, "LAK": 387, "HSE06": 2293}, "run_times": ["r²SCAN ground state, with core levels and field gradients, in VASP, 2 runs (156 to 157 atoms): 557 to 742 s each on 16 vCPUs (AMD EPYC).", "single points with a core hole in r²SCAN, then LAK, then HSE06, in VASP, 3 runs (157 atoms): 3,120 to 3,611 s each on 16 vCPUs (AMD EPYC, Intel Xeon).", "LAK ground state, with core levels and field gradients, in VASP (157 atoms): 1,101 s on 16 vCPUs (Intel Xeon).", "HSE06 ground state, with core levels and field gradients, in VASP (157 atoms): 3,242 s on 16 vCPUs (AMD EPYC)."]}